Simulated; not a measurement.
{"formula": "Nb3Mo4Cr", "space_group": "P4/mmm", "property": "relaxed structure and formation energy", "method": {"name": "r²SCAN", "program": "dft", "known_error": "On alloys and other crystals with few anions or none in our tests, it missed measured formation enthalpies by 0.05 eV per atom and volumes by 1.5% on average. Its competing phases and elements may have used any of our builds. Put on one zero, their energies agreed within 0.13 meV per atom in nine of ten, but about one magnetic run in fifty ended in another state."}, "notes": ["A learned potential took the relaxation's first steps, and DFT finished it. No distortion of lower symmetry was looked for, except any that an order of spins or orbitals brings, so the crystal may be unstable against one.", "The hull is built from a list of measured and predicted phases of these elements, in the same method. Most of those were relaxed by a learned potential and then loosely by DFT, which in a few left the potential's cell as it was.", "In our tests the cohesive energies of 22 transition metals missed by 0.4 eV per atom on average, and a compound carries its elements' errors in proportion.", "The states at the Fermi level are averaged over about 0.1 eV.", "A label such as Nb1 counts that element's sites, in the structure's order.", "The formation energy is relative to bcc Nb, bcc Mo and antiferromagnetic bcc Cr.", "Our list of phases has no other structure of this formula, so none was compared.", "r²SCAN puts the magnetic metals Cr, Fe and Co too low in energy beside many of their compounds, so one that has been made can seem unstable, most of all where that element is among its competing phases. In our tests, the formation energies of CoSb, Co₂P, Zr₂Co, HfCo₂, FeGe, FeSi and Cr₃Si lay about 0.1 to 0.2 eV per atom above measured ones, but those of Pt's alloys with Cr or Fe (CrPt₃, FePt, FePt₃ and Fe₃Pt) lay about as far below."], "values": {"formation_energy_eV_per_atom": -0.012, "energy_above_hull_meV_per_atom": 103, "cohesive_energy_eV_per_atom": 5.67, "band_gap_eV": 0.0, "states_at_fermi_level_per_eV_per_atom": 0.51, "unenhanced_sommerfeld_coefficient_mJ_per_K2_per_mol_of_atoms": 1.21, "density_g_per_cm3": 9.31, "volume_Å3_per_atom": 15.93, "magnetic_order": "none", "dimensions_of_bonding": 3, "is_polar": false, "nearest_neighbours_Å": {"Mo–Cr": 2.67, "Nb–Mo": 2.76}, "neighbours": {"Nb1": "8 Mo at 2.78 Å and 6 Nb (4 at 3.17 and 2 at 3.24 Å)", "Nb2": "8 Mo (4 at 2.76 and 4 at 2.78 Å), 1 Cr at 3.11 Å and 5 Nb (4 at 3.17 and 1 at 3.24 Å)", "Mo1": "8 Nb (4 at 2.76 and 4 at 2.78 Å) and 6 Mo (4 at 3.17, 1 at 3.26 and 1 at 3.28 Å)", "Mo2": "4 Cr at 2.67 Å, 4 Nb at 2.78 Å and 6 Mo (1 at 2.91, 4 at 3.17 and 1 at 3.26 Å)", "Cr": "8 Mo at 2.67 Å and 2 Nb at 3.11 Å"}, "shortest_distances_of_other_pairs_Å": {"Cr–Cr": 3.17}, "lowest_mixture_of_other_formulas": [{"formula": "Nb4Mo5", "space_group": "P-3m1", "share_of_atoms": 0.562, "formation_energy_eV_per_atom": -0.133, "structure_is_by_analogy": true}, {"formula": "Nb2Mo3", "space_group": "I4/mmm", "share_of_atoms": 0.312, "formation_energy_eV_per_atom": -0.128, "structure_is_by_analogy": true}, {"formula": "Cr", "share_of_atoms": 0.125}], "energy_above_that_mixture_meV_per_atom": 103}, "structure": {"cell": {"a": 3.168, "c": 12.699}, "sites": [["Nb", "1a", 0, 0, 0], ["Nb", "2g", 0, 0, 0.2555], ["Mo", "2h", 0.5, 0.5, 0.1291], ["Mo", "2h", 0.5, 0.5, 0.3855], ["Cr", "1b", 0, 0, 0.5]], "relaxed_in": "r²SCAN", "before_relaxation": {"source": "a calculated one from the Alexandria database", "space_group": "P4/mmm", "cell": {"a": 3.186, "c": 12.758}, "sites": [["Nb", "1a", 0, 0, 0], ["Nb", "2g", 0, 0, 0.2557], ["Mo", "2h", 0.5, 0.5, 0.1291], ["Mo", "2h", 0.5, 0.5, 0.3854], ["Cr", "1b", 0, 0, 0.5]]}}, "notes_on_the_results": {"notes": ["No lower state came from starting with parallel or opposed spins."]}, "run_times": {"relaxation_and_ground_state": ["The learned potential PET-OMat, first guess at the structure, which DFT may not use (8 atoms): 10 s on 4 vCPUs (AMD EPYC).", "r²SCAN single point, 10 runs: from 8 s (8 atoms, 256 k-points, light settings) to 38 s (16 atoms, 128 k-points, spin-polarised, light settings) on 4 vCPUs, summing to 3.8 min.", "r²SCAN single point, 3 runs (spin-polarised, light settings): from 13 s to 65 s (both of those: 16 atoms, 128 k-points) on 16 vCPUs, summing to 1.9 min.", "r²SCAN relaxation (8 atoms, 288 k-points, 5 steps): 14 s on 4 vCPUs (Intel Xeon).", "r²SCAN relaxation, 3 runs: from 10 s (8 atoms, 676 k-points, 4 steps) to 96 s (16 atoms, 128 k-points, spin-polarised, 7 steps) on 16 vCPUs, summing to 2.2 min.", "r²SCAN single point, 2 runs (spin-polarised, light settings): 39 s (8 atoms, 256 k-points) and 65 s (16 atoms, 128 k-points) on 4 vCPUs.", "r²SCAN single point with band energies (8 atoms, 324 k-points, bands at 202 k-points): 10 s on 16 vCPUs (AMD EPYC).", "Together these used 92 vCPU-minutes."]}}